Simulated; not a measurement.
{"formula": "TiW3N4", "space_group": "Pm-3m", "property": "optical response and colour of a metal", "method": {"name": "r²SCAN", "program": "dft", "known_error": "In our tests on 21 metals, its reflectance near 633 nm missed the measured one by 4 percentage points in the median, but by 19 to 28 in copper, TiN and AuAl₂, and in an earlier test by 38 in VN."}, "notes": ["The spectrum is that of independent particles, without local fields or spin–orbit coupling. The free electrons' damping isn't calculated, but taken as 0.1 eV. The transitions between bands are smeared by 0.1 eV, and their lifetimes, which would smooth peaks and dips, are left out.", "A reflectance is a flat surface's at normal incidence, and the colour is that of its mirror reflection in daylight. They and ε are means over polarisations. The film is free-standing and has that mean ε, and the sunlight is AM1.5G. The sphere is far smaller than the wavelength, and a value for a range is a mean over photon energy.", "The lowest plasmon is taken as the first energy at which ε₁ rises through zero with an ε₂ under 2, or under 5 if that zero is sharp. The strongest peak of energy loss can lie far higher. Over 8 eV ε₁ often grazes zero, so the plasmon can be many eV wide, and another zero could have counted. Its energy hasn't been tested against measurement."], "values": {"unscreened_plasma_energy_of_free_electrons_eV": 8.62, "lowest_plasmon_eV": 17.62, "interband_onset_eV": null, "reflectance_percent": {"450 nm": 86, "550 nm": 92, "633 nm": 92, "650 nm": 92}, "permittivity_at_633_nm": {"ε1": -34, "ε2": 8.8}, "interband_ε2": {"0.5 eV": 217, "0.75 eV": 67, "1 eV": 35, "1.25 eV": 22, "1.5 eV": 16, "2 eV": 7.0, "3 eV": 3.4, "5 eV": 4.1}, "plasmonic_quality_−ε1/ε2_at_633_nm": 3.9, "colour_CIELAB": {"L*": 97, "a*": -1, "b*": 4, "C*": 4}, "sunlight_absorbed_by_an_opaque_piece_percent": 10, "daylight_through_a_10_nm_film_percent": 25, "absorption_of_a_small_sphere_in_water_um2_per_um3": {"400 to 700 nm": 9.0, "700 to 1350 nm": 0.77}, "mean_interband_ε2_from_800_to_2500_nm": 54}, "structure": {"cell": {"a": 4.305}, "sites": [["Ti", "1a", 0, 0, 0], ["W", "3c", 0, 0.5, 0.5], ["N", "1b", 0.5, 0.5, 0.5], ["N", "3d", 0.5, 0, 0]], "relaxed_in": "r²SCAN", "starting_structure": "an ordered model of a disordered alloy, made by putting other elements into a structure from the Materials Project or the Crystallography Open Database and relaxing it with the learned potential PET-OMat"}, "ground_state": {"method": "r²SCAN", "program": "dft", "energy_above_hull_meV_per_atom": 534, "magnetic_order": "none"}, "notes_on_the_results": {"notes": ["The mean ε₁ first rises through zero at 4.59 eV, but with an ε₂ of 4.2 that is too damped to count as a plasmon. With such a loss a zero counts only if its width is under a fifth of its energy, and this one's width is more than that energy. The lowest zero that is sharp, or has little loss, is the plasmon at 17.62 eV.", "Up to 8 eV, the mean ε₂ of the transitions between bands has a local peak of 7.0 at 6.0 eV. It is already over 1 at 0.3 eV, the lowest energy that is looked at, so no onset is given. A clear window, in which it stays under 1 just above the plasmon, is looked for only where the plasmon lies under 5 eV.", "Between 0.5 and 5 eV, a small sphere of it in water absorbs with its most prominent peak at 3.99 eV, where its cross-section for each volume is 101 μm² per μm³ and ε is −2.4 + 3.9i. The sphere's plasmon needs ε₁ near −3.5 and a small ε₂."]}, "run_times": {"this_property": ["r²SCAN single point with independent-particle optics (8 atoms, 686 k-points, 48 empty bands): 3.4 min on 4 vCPUs (AMD EPYC)."]}}